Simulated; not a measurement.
{"fragment": "BF2", "formula": "BF2", "face": "Pt(111)", "about": "Part of a network of reactions for the thermal atomic layer deposition of Pt on itself. The slab was cut from the crystal at rev-vdW-DF2's lattice (a = 3.954 Å), and is 6.8 Å thick, with its lowest 50% of atoms held. In rev-vdW-DF2's tests of this slab with Cl, CO and an adatom, a finer k-mesh than the energies' moved an energy of adsorption by up to 0.02 eV (1.5%), a wider cell (where the site was the same) by 0.03 eV (1.7%), and more held layers by 0.04 eV (2.7%), where the percentages are of those energies' mean size.", "method": "Plane-wave PAW DFT. rev-vdW-DF2 made the structures and vibrations, from starts that learned potentials proposed, and r²SCAN+rVV10, optB88-vdW and RPBE are single points on those structures. optB88-vdW is close kin to rev-vdW-DF2, so their agreement shows little, and RPBE has no dispersion, so it binds large fragments too weakly. A star marks what is adsorbed. Each fragment is alone in its cell on a clean face, where a film that grows is crowded and rough. Energies are electronic, with no zero-point energy unless they say so. The slab is Pt76, with its lowest 38 atoms held, in a cell of 1.29 nm² by 22.5 Å, with a dipole correction. Its k-mesh is 2×2 shifted for structures and 3×3 shifted for energies, which are extrapolated from a Gaussian smearing of 0.2 eV. Each energy had a search for lower electronic states. rev-vdW-DF2's also tested for a magnet, and the other methods have spin only where it found one. Free molecules and solids were relaxed in rev-vdW-DF2 too, in cells and meshes of their own, and each method has one cutoff for them and the slab. Atoms count as bonded within 1.22 times the sum of their covalent radii plus 0.1 Å, and hollows of different stacking aren't told apart. Wavenumbers are with the slab held still, so by the reduced mass the stretch of a bond to one of its atoms is too low, by up to about half where that atom is much the lighter.", "search": "The learned potential PET-MAD relaxed 112 starts, which were made by docking it at random sites. It then tried 64 changes to the lowest. Another learned potential relaxed 144 more starts. DFT relaxed 4 of the proposed structures.", "known_errors": ["Against 9 binding energies of H, O and small molecules on Ru, Rh and Ir, derived from measurements, the mean absolute error was 0.33 eV (29% of the mean size) in rev-vdW-DF2, 0.49 (43%) in r²SCAN+rVV10, 0.33 (29%) in optB88-vdW and 0.29 (25%) in RPBE. In rev-vdW-DF2, all of them were too strong. RPBE's error is mostly that of NH₃ and two alkanes, which it binds too weakly or not at all. In rev-vdW-DF2, 7 differences between them of over 0.2 eV (0.61 on average) were 25% off, and 100% had the right sign. So rev-vdW-DF2 missed our pass mark (0.2 eV and 25%, with differences under 50% off and 85% right in sign). Trends between faces are barely tested. No measured case had a halogen, a precursor or a large ligand, or was on Mo or a compound.", "A random 75 early fragments were searched again, about three times as hard and from another seed. In rev-vdW-DF2 that found a state over 0.1 eV lower (3% of a mean formation energy) in 6 of them, by at most 0.8 eV. The larger ones among them had had about 50 to 65 starts on PET-MAD, where later ones have 112."], "formation_energy_eV": {"reaction": "2 HF(g) + BH3(g) → BF2* + 2.5 H2(g)", "rev-vdW-DF2": -3.86, "r²SCAN+rVV10": -4.13, "optB88-vdW": -3.92, "RPBE": -3.21, "range": "0.92 eV, 24% of their mean size (0.27 eV without RPBE)", "signs": "agree"}, "in_rev-vdW-DF2": {"bonded": "B to 1 Pt", "bonds_to_the_slab_Å": {"B2–Pt(s)": [2.02]}, "own_bonds_Å": {"F1–B2": 1.33, "B2–F3": 1.33}, "bader_charge_e": 0.24, "bader_charges_e": {"F1": -0.83, "B2": 1.89, "F3": -0.83}, "work_function_eV": {"clean": 5.95, "with_it": 6.12}, "d_band_centre_of_the_bonded_atoms_when_clean_eV": -2.18, "largest_move_of_a_slab_atom_Å": 0.18, "wavenumbers_cm-1": "17 37 47 231 258 492 576 1115 1289", "poses_and_their_eV_above_it_on_the_structures_mesh": [["B to 1 Pt", 0.0], ["B to 2 Pt", 0.11]], "structure_Å": "F1 0.00 0.00 2.91; B2 -0.17 1.12 2.20; F3 -0.35 2.24 2.90; Pt(s) -0.15 1.11 0.18"}, "run_times": ["a search for a fragment's poses with the learned potential PET-MAD (79 atoms): 281 s on 16 vCPUs (AMD EPYC).", "relaxations with a learned potential, and not DFT (79 atoms): 13 s on one shared H100.", "rev-vdW-DF2 relaxation of a slab, 5 runs (76 to 79 atoms): 67 to 620 s each on 16 vCPUs (AMD EPYC, Intel Xeon).", "rev-vdW-DF2 single point on a slab, with a search for lower electronic states, 3 runs (76 to 79 atoms): 46 to 837 s each on 16 vCPUs (AMD EPYC, Intel Xeon).", "r²SCAN+rVV10 single point on a slab, with a search for lower electronic states, 2 runs (76 to 79 atoms): 208 to 304 s each on 16 vCPUs (AMD EPYC, Intel Xeon).", "optB88-vdW single point on a slab, with a search for lower electronic states, 2 runs (76 to 79 atoms): 71 to 89 s each on 16 vCPUs (AMD EPYC).", "RPBE single point on a slab, with a search for lower electronic states, 2 runs (76 to 79 atoms): 78 to 112 s each on 16 vCPUs (AMD EPYC, Intel Xeon).", "rev-vdW-DF2 force constants of an adsorbate by finite differences in the DFT code (79 atoms): 779 s on 16 vCPUs (Intel Xeon)."]}